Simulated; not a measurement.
{"step": "Ga–O + H₂ → Ga–H + H–O", "site": "one of the stack's own Ga–O bonds", "place": "0.4 Å into the amorphous Al₂O₃ from interface 1, amorphous In₃GaZn₂O₈ under amorphous Al₂O₃", "stack": "amorphous Al₂O₃ on amorphous In₃GaZn₂O₈", "series": ["the reactions of one bond (at Ga11–O101, one of the stack's own Ga–O bonds) in a stack of amorphous Al₂O₃ on amorphous In₃GaZn₂O₈, by the reagent", "the step X–Y + H₂ → X–H + H–Y (X and Y are the bond's own atoms), at the bonds of one interface in a stack of amorphous Al₂O₃ on amorphous In₃GaZn₂O₈, at interface 1, amorphous In₃GaZn₂O₈ under amorphous Al₂O₃"], "model": "The clean cell has 270 atoms and is 11.0 × 11.0 Å in the plane. It repeats 15 Å of amorphous In₃GaZn₂O₈ and 12 Å of amorphous Al₂O₃, with no vacuum. The periodic stack has 15 Å of amorphous In₃GaZn₂O₈ and 12 Å of amorphous Al₂O₃, with two abrupt interfaces and no hydrogen. Both glasses were melted and quenched together, with walls to keep their cations from mixing, on the learned potential NEP89, and then annealed on the learned potential PET-MAD, while a restraint kept the layers from polarising along the normal. This one was chosen from 8 that r²SCAN relaxed, by their energies, gaps, built-in fields and odd coordinations. It was quenched as InGaZnO₄, and In then replaced half of the Ga, evenly in depth and on the sites with more neighbours. r²SCAN aged it by keeping whichever of 882 local disturbances lowered it, and relaxed its atoms and its period at a fixed area. The glass rearranged on that replacement, with atoms moving by up to 2.1 Å, so a site may have other neighbours than in the InGaZnO₄ stack. It is one model of many possible local structures.", "method": "Plane-wave PAW DFT in our DFT code, with waves that fade out about a cutoff of 510 eV and end at 561, the one k-point (¼, ¼, ¼) and 0.01 eV of Gaussian smearing. A model of springs sketched routes for this step, with its possible partners and the sides from which they meet. PET-MAD and another learned potential followed those, and proposed 2 routes. The meta-GGA r²SCAN took a single point at each one's top, and relaxed the ends of each, with all atoms free in a fixed lattice. It ran a climbing-image nudged elastic band of five inner images on 2 of them, and the one with about the lowest top is given, with a preference for the named bonds and for low ends. The screened hybrid HSE06 then relaxed that route's ends and band again. The values in the double range-separated hybrid HISS are single points on HSE06's structures. The values in r²SCAN+rVV10 and the GGA RPBE are single points on r²SCAN's structures. The periodic images of each stage's fitted dipole are removed by this study's own model of layered dielectrics. Every functional's start, top and end were solved with a search for lower electronic states. This is one step at one site of one model, and another mechanism can be lower. The energies have no vibrations, tunnelling or temperature.", "known_errors": "Against 10 measured activation energies of H₂'s reaction with dangling bonds and of the H's loss, with zero-point terms, HSE06 was 0.35 eV off on average (16% of their size). That missed our marks, but beat predicting no change between like cases. The others' mean misses were: HISS 0.36 eV (17%), r²SCAN 0.39 eV (18%). At the Si and Ge of a channel, its barriers counted from H₂ in the gas were on average 0.33 eV too low (21%), and its energies to free an H atom 0.48 eV too high (18%). Some of the measured barriers count from H₂ dissolved in the oxide, which could move that first error by 0.1 eV (6%) either way. Those are all in Si, SiGe, SiC or SiO₂, and no other material's, passivant's or step's energy was checked. In 162 cases drawn at random, a wider search from another seed found a top over 0.1 eV lower in r²SCAN for 11, by up to 1.05 eV (65% of its barrier). In 124 cases, VASP's r²SCAN barrier on the same structures differed by 0.01 eV on average (0.9%).", "conventions": "The reaction energy is the end's less the start's. Each is this route's own local minimum, with the reactants or the products side by side, and their lowest form can lie well under it. Atoms keep their numbers in the clean stack, but for added ones and the site's own H, which follow those, and z runs across the layers. Each near atom is given in one periodic image, so a bond may cross the cell's edge. An IAO charge is an atom's charge in our DFT code's intrinsic atomic orbitals.", "bonds_in_HSE06": {"broken": ["Ga11–O101", "Zn43–O85", "H271–H272"], "formed": ["Ga11–H271", "Zn43–O104", "O101–H272"]}, "barrier_eV": {"HSE06": 1.4, "HISS": 1.44, "r²SCAN": 1.43, "r²SCAN+rVV10": 1.43, "RPBE": 1.5}, "reverse_barrier_eV": {"HSE06": 0.25, "HISS": 0.36, "r²SCAN": 0.18, "r²SCAN+rVV10": 0.17, "RPBE": 0.07}, "reaction_energy_eV": {"HSE06": 1.14, "HISS": 1.08, "r²SCAN": 1.25, "r²SCAN+rVV10": 1.26, "RPBE": 1.43}, "eV over the neutral site alone and H₂ in the gas": {"start": {"HSE06": 0.39, "HISS": 0.32, "r²SCAN": 0.28, "r²SCAN+rVV10": 0.16, "RPBE": 0.73}, "top": {"HSE06": 1.78, "HISS": 1.76, "r²SCAN": 1.71, "r²SCAN+rVV10": 1.59, "RPBE": 2.22}, "end": {"HSE06": 1.53, "HISS": 1.4, "r²SCAN": 1.54, "r²SCAN+rVV10": 1.42, "RPBE": 2.16}}, "agreement_of_the_functionals": {"spread_of_the_barrier": "0.10 eV, or 7% of HSE06's barrier", "all_give_the_reaction_energy_one_sign": true}, "paths": {"HSE06": {"distance_along_it_angstrom": [0.0, 0.17, 0.96, 1.36, 1.99, 2.62, 2.96], "uncorrected_energy_eV": [0.0, 0.01, 0.28, 0.7, 1.4, 1.15, 1.14], "lengths_angstrom": {"Ga11–O101": [1.91, 1.91, 1.98, 2.14, 2.45, 2.76, 2.82], "Ga11–H271": [2.54, 2.54, 2.27, 2.08, 1.8, 1.62, 1.61], "Zn43–O85": [2.12, 2.15, 2.5, 2.56, 2.6, 2.67, 2.71], "Zn43–O104": [2.64, 2.59, 2.25, 2.19, 2.16, 2.13, 2.11], "O101–H272": [2.29, 2.24, 1.93, 1.71, 1.22, 1.0, 0.99], "H271–H272": [0.75, 0.75, 0.75, 0.76, 0.99, 1.35, 1.37]}}, "r²SCAN": {"distance_along_it_angstrom": [0.0, 0.42, 0.91, 1.39, 1.89, 2.36, 2.84], "uncorrected_energy_eV": [0.0, 0.05, 0.32, 0.92, 1.43, 1.27, 1.25], "lengths_angstrom": {"Ga11–O101": [1.91, 1.93, 1.99, 2.24, 2.46, 2.7, 2.81], "Ga11–H271": [2.56, 2.49, 2.23, 2.0, 1.78, 1.63, 1.61], "Zn43–O85": [2.1, 2.16, 2.23, 2.28, 2.3, 2.36, 2.47], "Zn43–O104": [2.56, 2.46, 2.37, 2.31, 2.29, 2.25, 2.18], "O101–H272": [2.28, 2.13, 1.89, 1.63, 1.21, 1.01, 1.0], "H271–H272": [0.74, 0.74, 0.75, 0.78, 1.01, 1.3, 1.34]}}}, "hydrogen's_vibrations_in_r²SCAN": {"moving_atoms_with_all_others_held": ["H271", "H272"], "harmonic_modes_per_cm": {"start": [232, 441, 490, 597, 653, 4360], "top": ["757i", 580, 1055, 1349, 1525, 1734], "end": [686, 741, 1110, 1202, 1671, 2861], "H₂ in the gas": [4437]}, "zero_point_energy_to_add_eV": {"barrier": {"H": -0.033, "D": -0.023}, "top_over_H₂_in_the_gas": {"H": 0.11, "D": 0.08}, "reverse_barrier": {"H": -0.126, "D": -0.089}, "reaction_energy": {"H": 0.093, "D": 0.066}}}, "rates": {"about": "Estimates as (kT/h) exp(−barrier/kT), with any zero-point term above, and with no entropy or tunnelling. They are for atoms that already lie as at that end, so the supply of a reactant isn't in them. A barrier under 0.15 eV has none, nor has a path with no top between its ends, or an end that is held or that lies over a dip. The isotope ratio is from the harmonic partition functions of the modes above. An error of 0.1 eV is a factor of 18 at 125 °C, and of 6 at 400 °C.", "forward at 125 °C": {"log10_per_second": {"HSE06": -4.4, "HISS": -4.9, "r²SCAN": -4.8, "r²SCAN+rVV10": -4.8, "RPBE": -5.7}, "spread_in_decades": 1.3, "rate_over_that_with_D_for_every_moving_H": 2.3}, "forward at 400 °C": {"log10_per_second": {"HSE06": 2.9, "HISS": 2.6, "r²SCAN": 2.7, "r²SCAN+rVV10": 2.7, "RPBE": 2.2}, "spread_in_decades": 0.7, "rate_over_that_with_D_for_every_moving_H": 2.1}, "reverse at 125 °C": {"log10_per_second": {"HISS": 10.0}, "rate_over_that_with_D_for_every_moving_H": 3.1}, "reverse at 400 °C": {"log10_per_second": {"HISS": 11.4}, "rate_over_that_with_D_for_every_moving_H": 2.1}}, "electrons_in_HSE06": {"gap of amorphous In₃GaZn₂O₈, eV": 2.26, "start": {"iao_charges": {"H271": 0.02, "H272": 0.02, "Ga11": 1.1, "O101": -0.86}}, "top": {"iao_charges": {"H271": -0.15, "H272": 0.25, "Ga11": 1.02, "O101": -0.85}, "localised orbitals over the valence edge of amorphous In₃GaZn₂O₈": [{"eV": -0.04, "spin": "both", "filling": 1.0, "largest_shares": {"O193": 0.14, "H271": 0.11, "O101": 0.08, "Zn43": 0.06}}]}, "end": {"iao_charges": {"H271": -0.2, "H272": 0.36, "Ga11": 0.9, "O101": -0.79}}}, "ends_in_HSE06": {"start": [{"atom": "H271", "bonds_angstrom": {"H272": 0.745}}, {"atom": "H272", "bonds_angstrom": {"H271": 0.745}}, {"atom": "Ga11", "bonds_angstrom": {"O193": 1.818, "O106": 1.862, "O216": 1.863, "O101": 1.907}, "bond_angles_degrees": [84.9, 99.0, 103.3, 114.2, 118.4, 127.6]}, {"atom": "O101", "bonds_angstrom": {"Al178": 1.782, "Al164": 1.795, "Ga11": 1.907}, "bond_angles_degrees": [102.0, 118.9, 136.3]}], "end": [{"atom": "H271", "bonds_angstrom": {"Ga11": 1.613}}, {"atom": "H272", "bonds_angstrom": {"O101": 0.991}}, {"atom": "Ga11", "bonds_angstrom": {"H271": 1.613, "O193": 1.804, "O216": 1.863, "O106": 1.904}, "bond_angles_degrees": [83.9, 94.0, 100.5, 110.8, 136.9, 138.5]}, {"atom": "O101", "bonds_angstrom": {"H272": 0.991, "Al178": 1.799, "Al164": 1.822}, "bond_angles_degrees": [104.1, 107.5, 148.5]}]}, "near_atoms_in_HSE06_angstrom": {"start": {"H272": [-1.06, 0.02, -0.48], "H271": [-1.04, -0.02, -1.22], "O101": [0.84, 0.09, 0.8], "Ga11": [1.43, 0.5, -0.97], "Al164": [0.07, 1.38, 1.77], "Al178": [1.7, -1.44, 1.13], "O264": [1.87, -2.03, -0.51], "O240": [-1.47, 2.02, 1.09], "O216": [1.18, 2.34, -0.94], "O193": [0.93, -0.3, -2.52], "O61": [-2.43, -0.37, 1.65], "Zn47": [-0.65, 2.94, -0.83], "O106": [3.24, 0.91, -0.73], "Zn44": [1.03, -2.18, -2.42], "O137": [-0.3, 0.55, 3.26], "O83": [-3.18, -1.56, -0.67], "O262": [1.01, -2.66, 2.2], "O215": [1.24, 2.7, 2.05], "O253": [-2.43, -0.14, -2.94], "O204": [-3.55, 1.37, -0.46], "O122": [3.38, -1.11, 1.6], "O246": [-1.61, 2.65, -2.37], "Ga8": [-3.66, -0.05, -1.62], "Al179": [3.01, 2.7, -0.9], "Ga18": [-1.56, 1.34, -3.66], "O199": [1.97, -0.86, 3.94], "Zn43": [1.46, 0.16, -4.29], "O85": [0.08, 1.76, -4.51], "O104": [1.59, -2.36, -5.05]}, "top, those over 0.1 Å from the start": {"H272": [0.0, 0.0, 0.0], "H271": [-0.36, 0.13, -0.92], "O101": [0.7, 0.05, 1.0], "Ga11": [1.33, 0.62, -1.29], "Al164": [0.01, 1.43, 1.91], "O264": [1.77, -2.03, -0.47], "O216": [1.17, 2.43, -1.05], "O193": [1.1, -0.39, -2.76], "O106": [3.11, 0.89, -0.75], "Zn44": [0.98, -2.21, -2.34], "O137": [-0.38, 0.64, 3.4], "Zn43": [1.66, -0.27, -4.52]}, "end, those over 0.1 Å from the start": {"H272": [0.11, -0.04, 0.27], "H271": [-0.23, 0.45, -0.97], "O101": [0.58, -0.03, 1.14], "Ga11": [1.26, 0.81, -1.46], "Al164": [-0.05, 1.46, 1.97], "O264": [1.72, -2.08, -0.43], "O240": [-1.53, 2.02, 1.19], "O216": [1.24, 2.67, -1.29], "O193": [1.24, -0.38, -2.81], "Zn47": [-0.59, 3.14, -0.9], "O106": [3.01, 0.97, -0.72], "Zn44": [1.0, -2.17, -2.3], "O137": [-0.4, 0.67, 3.47], "O83": [-3.11, -1.49, -0.66], "Al179": [3.06, 2.77, -0.97], "Zn43": [1.73, -0.33, -4.57], "O104": [1.64, -2.35, -5.18]}}, "other_routes_in_r²SCAN": ["It came to the given one's energies again."], "run_times": ["r²SCAN relaxation in our DFT code (270 atoms): 64 s on 16 vCPUs (AMD EPYC).", "r²SCAN single point with a search for lower states in our DFT code, 4 runs (270 to 272 atoms): 129 to 248 s each on 16 vCPUs (AMD EPYC, Intel Xeon).", "sketches of the reaction's routes from a model of springs: 5 s on 2 vCPUs (AMD EPYC).", "searches for saddles and their ends with a learned potential, and not DFT (272 atoms): 26 s on one shared H100.", "r²SCAN single point in our DFT code, 2 runs (272 atoms): 98 to 142 s each on 16 vCPUs (Intel Xeon).", "r²SCAN relaxation of a reaction's end in our DFT code, 4 runs (272 atoms): 131 to 145 s each on 16 vCPUs (AMD EPYC, Intel Xeon).", "search of the reaction's routes with the learned potential PET-MAD (272 atoms): 1,434 s on 16 vCPUs (AMD EPYC).", "r²SCAN elastic band in our DFT code, 2 runs (272 atoms): 951 to 2,414 s each on 16 vCPUs (AMD EPYC, Intel Xeon).", "HSE06 relaxation in our DFT code (270 atoms): 32 s on one H200.", "HSE06 single point with a search for lower states in our DFT code (270 atoms): 598 s on 32 vCPUs (AMD EPYC).", "HSE06 relaxation of a reaction's end in our DFT code, 2 runs (272 atoms): 17 to 35 s each on one H200.", "HSE06 elastic band in our DFT code (272 atoms): 111 s on one H200.", "HSE06 single point with a search for lower states in our DFT code, 3 runs (272 atoms): 36 to 49 s each on one H200.", "HISS single point with a search for lower states in our DFT code, 3 runs (272 atoms): 51 to 54 s each on one H200.", "HISS single point with a search for lower states in our DFT code (270 atoms): 909 s on 32 vCPUs (Intel Xeon).", "RPBE single point with a search for lower states in our DFT code, 4 runs (270 to 272 atoms): 95 to 144 s each on 16 vCPUs (AMD EPYC, Intel Xeon).", "r²SCAN+rVV10 single point with a search for lower states in our DFT code, 4 runs (270 to 272 atoms): 128 to 200 s each on 16 vCPUs (AMD EPYC, Intel Xeon).", "r²SCAN displacements of hydrogen in our DFT code, 3 runs (272 atoms): 286 to 520 s each on 16 vCPUs (AMD EPYC, Intel Xeon)."]}